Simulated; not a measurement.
{"formula": "TiMoF6", "space_group": "C2/m", "property": "magnetic ordering temperature, exchange couplings and magnons", "method": {"name": "r²SCAN+U (U = 1.4 eV on Ti and 2.7 eV on Mo) fit to collinear orders' energies, with a classical Monte Carlo", "program": "The DFT code and UppASD 6.0.2", "known_error": "On oxides and fluorides with a U it was mostly too low, and came within a quarter of the measured ordering temperature for 7 of 9 in our first test but only 1 of 11 in a second, where it gave 0.1 to 2 times the measured one, and it was far too high for a ferromagnetic iodide."}, "notes": ["These values belong to the calculated collinear order, which may well not be the real one, and another order would have others.", "The couplings are from the energies of collinear orders, with the relaxed crystal held. 25 runs were made, in cells of up to 32 atoms. The k-meshes have 16 to 32 points.", "The magnons are from linear spin-wave theory without anisotropy.", "The Curie–Weiss temperature is much rougher than an ordering temperature, and can have the wrong sign where couplings compete.", "A coupling's neighbours are the number of such pairs that an atom of its first site has, on average.", "With a U the couplings and magnons may still be too strong. Classical spins order too low, which can hide that in the temperature.", "The remaining notes are on the crystal's structure and ground state.", "The gap in r²SCAN+U may be too narrow, but a U on Mo or W can also open a gap in a crystal that is really a metal.", "r²SCAN+U can choose the wrong magnetic order, or give one to a crystal that really has none.", "With a U, an order of the d orbitals can distort a crystal far more than it really does."], "caution": "Some of these results are doubtful; see the notes after them.", "values": {"neel_temperature_K": 74, "mean_field_temperature_K": 109, "curie_weiss_temperature_K": -56, "model_keeps_the_order": true, "magnon_bandwidth_meV": 54, "fastest_magnon_speed_km_per_s": 7.4, "slowest_magnon_speed_km_per_s": 4.0, "mean_spins_with_what_they_induce_μB": {"Ti": 1.0, "Mo": 3.0}, "chief_couplings": [{"pair": "Ti–Mo", "distance_Å": 3.93, "neighbours": 2, "spins": "parallel", "J_meV": 1.64}, {"pair": "Ti–Mo", "distance_Å": 3.97, "neighbours": 2, "spins": "opposed", "J_meV": -5.65}, {"pair": "Ti–Mo", "distance_Å": 4.04, "neighbours": 2, "spins": "opposed", "J_meV": -6.46}, {"pair": "Ti–Mo", "distance_Å": 6.89, "neighbours": 4, "spins": "parallel", "J_meV": 0.01}, {"pair": "Mo–Mo", "distance_Å": 5.58, "neighbours": 2, "spins": "opposed", "J_meV": -0.19}, {"pair": "Mo–Mo", "distance_Å": 5.58, "neighbours": 2, "spins": "opposed", "J_meV": -0.17}, {"pair": "Mo–Mo", "distance_Å": 5.64, "neighbours": 4, "spins": "opposed", "J_meV": -0.26}, {"pair": "Mo–Mo", "distance_Å": 5.66, "neighbours": 4, "spins": "parallel", "J_meV": 0.03}, {"pair": "Mo–Mo", "distance_Å": 7.93, "neighbours": 2, "spins": "parallel", "J_meV": -0.16}, {"pair": "Ti–Ti", "distance_Å": 5.66, "neighbours": 4, "spins": "parallel", "J_meV": -0.08}, {"pair": "Ti–Ti", "distance_Å": 7.93, "neighbours": 2, "spins": "parallel", "J_meV": -0.07}]}, "structure": {"cell": {"a": 7.855, "b": 8.085, "c": 5.58, "beta": 134.69}, "sites": [["Ti", "2a", 0, 0, 0], ["Mo", "2b", 0, 0.5, 0], ["F", "4g", 0, 0.2465, 0], ["F", "4i", 0.1902, 0, 0.8986], ["F", "4i", 0.297, 0, 0.4927]], "relaxed_in": "r²SCAN+U (U = 1.4 eV on Ti and 2.7 eV on Mo)", "starting_structure": "a calculated one from the Open Quantum Materials Database"}, "ground_state": {"method": "r²SCAN+U", "program": "dft", "energy_above_hull_meV_per_atom": 15, "magnetic_order": "antiferromagnetic", "kind_of_order_is_decided_in_this_method": false}, "notes_on_the_results": {"notes": ["They are fitted to E = −Σ J e·e over pairs of unit vectors, so a positive J favours parallel spins. There are 16 couplings, out to 7.9 Å, which take in those of longer bonds. Of the couplings, 5 are too small to tell from none, and taken as none. The fit has no separate term for one bond within that reach, at 6.89 Å, so its coupling is either missing or taken in by others. The fit misses the energies by 0.02 meV per spin, where those energies span 28 meV per spin.", "All of one atom's couplings add up to: Ti +27.1, Mo +29.1 meV. In such a sum each counts as positive where it favours this order. In the model, parallel spins lie 25 meV per spin above this order, with the structure held.", "In the model this order is stable against every small turn, so no spiral, canting or other order lies lower.", "With the same couplings, quantum spins that all had one S would have mean-field and Curie–Weiss temperatures (S + 1)/S times as large as these classical ones. But the model's moments differ in size, and if the real spins do too, no such factor holds.", "The remaining notes are on the crystal's structure and ground state.", "The crystal's relaxation began in space group Fm-3m with 8 atoms in the primitive cell, and didn't keep that symmetry.", "The magnetic order is undecided, since the order that was lowest in rougher runs has no final run on this structure.", "The pattern of the opposed spins is in doubt, since the order that was lowest in rougher runs seems to lack a change of structure by which the ground state gained."]}, "run_times": {"this_property": ["r²SCAN+U single point, 6 runs (16 atoms, 32 k-points, spin-polarised): 18 to 29 s each on 4 vCPUs (AMD EPYC), summing to 2.5 min.", "r²SCAN+U single point, 19 runs (32 atoms, spin-polarised): from 12 s to 47 s (both of those: 16 k-points) on 16 vCPUs (AMD EPYC), summing to 8.0 min.", "UppASD, classical Heisenberg Monte Carlo temperature scan with the model's ground state and spin waves (4 spins and 40 couplings per cell, supercells of some thousands of spins): 28 s on 16 vCPUs (Intel Xeon).", "Together these used 2.4 vCPU-hours."]}}